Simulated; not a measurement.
{"formula": "Y3Al4Si2", "space_group": "P-62m", "property": "plasma frequency and Fermi velocity", "method": {"name": "r²SCAN", "program": "The DFT code and BoltzTraP2 26.3.1", "known_error": "In our tests on 28 metals, its plasma frequencies missed the measured ones by 13% in the median and were mostly too high, most of all in the magnets Fe and FeSn, at 1.7 and 2.6 times the measured."}, "notes": ["BoltzTraP2 interpolated the bands from 640 irreducible k-points. The sums over the Fermi surface are at 300 K, without spin–orbit coupling. The plasma frequency is Drude's, unscreened. All electrons are taken to have one mean free path λ, which isn't calculated. Correlations that make electrons heavier are left out."], "structure": {"cell": {"a": 7.049, "c": 4.151}, "sites": [["Y", "3f", 0.4025, 0, 0], ["Al", "1a", 0, 0, 0], ["Al", "3g", 0.7485, 0, 0.5], ["Si", "2d", "1/3", "2/3", 0.5]], "relaxed_in": "r²SCAN", "starting_structure": "a calculated one from the Alexandria database"}, "values": {"plasma_frequency_eV": 2.27, "rms_fermi_velocity_1e5_m_per_s": 3.12, "resistivity_times_mean_free_path_1e-16_ohm_m2": 32.1, "lowest_plasma_frequency_eV": 1.96, "highest_plasma_frequency_eV": 2.8, "resistivity_times_mean_free_path_along_best_axis_1e-16_ohm_m2": 23.6, "resistivity_times_mean_free_path_along_worst_axis_1e-16_ohm_m2": 39.1}, "ground_state": {"method": "r²SCAN", "program": "dft", "energy_above_hull_meV_per_atom": 46, "magnetic_order": "none"}, "notes_on_the_results": {"notes": ["The plasma frequency is 1.96 eV in the ab plane and 2.80 along c, with a root mean square of 2.27. On their own k-mesh, these sums have 0.40 states per eV and atom at the Fermi level.", "The resistivity times λ is 39.1 × 10⁻¹⁶ Ω m² in the ab plane and 23.6 along c, with a harmonic mean of 32.1."]}, "run_times": {"this_property": ["r²SCAN single point with band energies (9 atoms, 360 k-points, bands at 48 k-points): 15 s on 4 vCPUs (AMD EPYC).", "r²SCAN single point with band energies, 6 runs (9 atoms, 360 k-points): from 7 s (bands at 126 k-points) to 14 s (bands at 320 k-points) on 16 vCPUs (AMD EPYC), summing to 62 s.", "BoltzTraP2, band interpolation and Boltzmann transport, 4 runs (9 atoms, 6 bands): from 3 s (48 irreducible k-points) to 7 s (640 irreducible k-points) on 4 vCPUs (AMD EPYC), summing to 18 s.", "Together these used 19 vCPU-minutes."]}}